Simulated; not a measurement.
{"formula": "Ba3Al2P4", "space_group": "Pnma", "property": "orbital make-up of the electronic states", "method": {"name": "r²SCAN+rVV10, with Löwdin's projections of the states", "program": "our DFT code", "known_error": "In our tests on 61 crystals, our DFT code and VASP agreed within 0.05 eV on a centre and 1 point on a share nine times in ten, but another choice of orbitals often changes a share by 10 to 60% of itself, and typically moves a centre by 0.1 eV, or by 0.3 for an early metal's d and 0.7 for a metal's p."}, "notes": ["Our DFT code projects the states on free atoms' orbitals, made orthogonal by Löwdin's method, and our own script averages over energy, so counts and shares are approximate.", "A shell's centre is the mean energy of the middle 80% of its filled states, over all its element's atoms, and its marks are the means around their 10% and 90% points. Its count includes its share of the bonds, so a formally empty shell has one too.", "Energies are from the valence-band top, and states are counted down to −17 eV. A shell may have gaps between its marks, so its centre is a mean and needn't be a level. Weight in a distant band can pull a mark far out, and the centre too.", "The shares of the highest filled and the lowest empty state are means over any states that are degenerate with them. Those within 0.3 eV can differ, since a flatter band nearby can outweigh that state.", "The rest of the states lies in shells that aren't named, such as most elements' outer s, or in no orbital, as between the atoms. Most metals' empty p shells aren't projected on, so their neighbours' counts and shares take in part of that weight.", "The empty d shell of Ba is projected on for the shares, and not for the counts.", "The d shell of Ba is wide enough to take in part of the neighbours' states, so its weight in the filled states can be too high.", "These states are calculated without spin–orbit coupling, which would split Ba 5p.", "The remaining notes are on the crystal's structure and ground state.", "The gap in r²SCAN+rVV10 is typically 20 to 30% too narrow, by our tests."], "values": {"filled_shells": {"Ba 5p": {"electrons_per_atom": 6.0, "centre_eV": -13.1, "lower_mark_eV": -13.5, "upper_mark_eV": -12.2}, "Al 3p": {"electrons_per_atom": 1.9, "centre_eV": null, "lower_mark_eV": null, "upper_mark_eV": -1.5}, "P 3p": {"electrons_per_atom": 4.5, "centre_eV": -1.71, "lower_mark_eV": -4.1, "upper_mark_eV": -0.5}}, "shares_within_0.3_eV_of_the_valence_band_top_percent": {"P 3p": 83, "Ba 5d": 11, "Al 3p": 1, "the rest": 5}, "shares_within_0.3_eV_of_the_conduction_band_bottom_percent": {"Ba 5d": 73, "Al 3p": 7, "P 3p": 6, "the rest": 14}, "shares_of_the_highest_filled_state_percent": {"P 3p": 88, "Ba 5d": 7, "the rest": 5}, "shares_of_the_lowest_empty_state_percent": {"Ba 5d": 78, "Al 3p": 6, "P 3p": 3, "the rest": 13}}, "structure": {"cell": {"a": 7.264, "b": 11.532, "c": 11.602}, "sites": [["Ba", "4c", 0.0963, 0.25, 0.2341], ["Ba", "8d", 0.0784, 0.0772, 0.8614], ["Al", "8d", 0.0582, 0.125, 0.536], ["P", "4c", 0.3074, 0.25, 0.4721], ["P", "4c", 0.4096, 0.25, 0.8308], ["P", "8d", 0.1531, 0.5568, 0.6128]], "relaxed_in": "r²SCAN+rVV10", "starting_structure": "a calculated one from the Materials Project"}, "ground_state": {"method": "r²SCAN+rVV10", "program": "our DFT code", "energy_above_hull_meV_per_atom": 0, "magnetic_order": "none"}, "notes_on_the_results": {"notes": ["Part of Al 3p lies far down, among the s bands, which pull its lower mark down to −10.4 eV, and can pull its centre too, which comes out at −5.02 eV, so neither is given as a value.", "The highest energy at which Ba 5p holds most of the states is −12.44 eV, and the next band begins 1.50 eV above that.", "The remaining notes are on the crystal's structure and ground state.", "An estimate puts this formula's other structure higher. It rests on a stored DFT result in our DFT code's r²SCAN, shifted by a fit to the scale of our DFT code's r²SCAN+rVV10. Only the shift depends on a structure that a learned potential relaxed."]}, "run_times": {"this_property": ["Our DFT code, r²SCAN+rVV10 single point with density of states, 2 runs (36 atoms, 36 k-points, 200-point k-mesh for the density of states): 81 to 88 s each on 16 vCPUs (AMD EPYC).", "Of these, the runs added for the analysis of the shells (methods run: r²SCAN+rVV10) used 23 vCPU-minutes.", "Of these, the runs added for the analysis of the band edges (methods run: r²SCAN+rVV10) used 22 vCPU-minutes.", "A calculation may also rest on runs that weren't added for it."]}}